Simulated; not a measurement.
{"formula": "Rb2LiUCl6", "space_group": "Fm-3m", "property": "effective masses", "method": {"name": "r²SCAN+U without spin–orbit coupling or phonons, as the bare bands' conductivity masses, averaged over each edge's carriers at 300 K", "program": "The DFT code and BoltzTraP2 26.3.1"}, "notes": ["The distance to the next band is the least at one k-point, among the states within 0.1 eV of the edge.", "A density-of-states mass is that of one band with both spins which would hold as many carriers.", "The moments are held in their order, which a real crystal may have lost at 300 K. Another order, even of nearly the same energy, can halve or double a heavy mass.", "Values are capped at 50 mₑ. A heavier mass is only rough, and the interpolation's noise can make it far too light.", "These masses can depend strongly on the U, and with the same U two codes differed by a quarter in one of our tests. Real carriers in such a crystal may hop as small polarons, which are left out.", "In reality an actinide's 5f bands are much changed by spin–orbit coupling and by correlation, which are left out, so the figures for any edge that is made of them are only a rough guide.", "The remaining notes are on the crystal's structure and ground state.", "The ground state's moments on uranium are the spins alone, without the orbital moments that spin–orbit coupling brings. The real moments on uranium, and their order, may be quite different, or they may vanish.", "In our tests on UO₂, CeO₂ and CeF₃, the gap in r²SCAN+U was about 1 to 3 eV too narrow (against the measured gaps in Chen and Kaltsoyannis, J. Phys. Chem. C 126, 11426, 2022; Lukens et al., Chemical Science, 2023; and Itoh et al., Journal of Luminescence, 2009).", "With spin–orbit coupling a gap in r²SCAN+U is usually too narrow, so it needn't be nearer the real one than the gap without.", "r²SCAN+U can choose the wrong magnetic order, or give one to a crystal that really has none."], "caution": "Some of these results are doubtful; see the notes after them.", "values": {"electron_mass_mₑ": 4.3, "electron_density_of_states_mass_mₑ": 3.7, "effective_density_of_conduction_states_at_300_K_per_cm3": 1.8e+20, "conduction_bottom_at": "Γ", "distance_to_the_next_conduction_band_of_its_spin_eV": 0.0, "distance_to_the_conduction_bottom_of_the_other_spin_eV": 0.05, "hole_mass_mₑ": "over 50", "hole_density_of_states_mass_mₑ": 20, "effective_density_of_valence_states_at_300_K_per_cm3": 2.2e+21, "valence_top_at": "L", "distance_to_the_next_valence_band_of_its_spin_eV": 0.0, "distance_to_the_valence_top_of_the_other_spin_eV": "over 3"}, "structure": {"cell": {"a": 10.576}, "sites": [["Rb", "8c", 0.25, 0.25, 0.25], ["Li", "4a", 0, 0, 0], ["U", "4b", 0.5, 0.5, 0.5], ["Cl", "24e", 0.241, 0, 0]], "relaxed_in": "r²SCAN+U (U = 1 eV on uranium)", "starting_structure": "a calculated one from the Alexandria database"}, "ground_state": {"method": "r²SCAN+U", "program": "dft", "energy_above_hull_meV_per_atom": 42, "magnetic_order": "ferromagnetic", "kind_of_order_is_decided_in_this_method": false}, "notes_on_the_results": {"notes": ["Holes, whose edge lies at L: 69 mₑ in all directions. Their density-of-states mass, that of one band with both spins which would hold as many carriers as all their valleys do, is 19.7 mₑ. At the edge's own wavevector, the next band of its spin lies 0.07 eV lower. Among the states within 0.1 eV of the edge, that vertical distance falls to zero. The other spin's edge lies about 3.25 eV lower.", "The remaining notes are on the crystal's structure and ground state.", "The magnetic order is undecided, since the lowest states are too close to rank with confidence. The spins lie 7.5 Å or more apart and hardly couple, so they would be paramagnetic at all but the lowest temperatures."], "on_the_method": {"known_error": "We have no test on magnets or on bands as narrow as its electrons' and holes', whose masses depend strongly on the functional and the U, and whose real carriers often hop as small polarons."}}, "run_times": {"this_property": ["r²SCAN+U single point with band energies, 2 runs (10 atoms, 128 k-points, spin-polarised): 28 s (bands at 6 k-points) and 35 s (bands at 16 k-points) on 4 vCPUs (Intel Xeon).", "r²SCAN+U single point with band energies, 4 runs (10 atoms, 128 k-points, spin-polarised): from 15 s (bands at 34 k-points) to 86 s (bands at 320 k-points) on 16 vCPUs (Intel Xeon), summing to 3.2 min.", "BoltzTraP2, band interpolation and Boltzmann transport (10 atoms, 12 bands, 100 irreducible k-points): 11 s on 4 vCPUs (Intel Xeon).", "Together these used 56 vCPU-minutes."]}}